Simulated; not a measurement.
{"formula": "CuNiCr2O8", "space_group": "C2/m", "property": "infrared spectrum", "method": {"name": "r²SCAN+U (U = 2.4 eV on Ni and 1 eV on Cr), from the harmonic vibrations at Γ and the Born charges, with those charges from Berry phases, and with the electronic permittivity in HSE06", "program": "dft", "known_error": "In our tests of r²SCAN on 200 measured infrared and Raman lines of 41 crystals, half of the frequencies were within 1.6% and nine in ten within 7%, soft ones worst, but no intensity was compared with a measurement; none of those tests was on a magnet."}, "notes": ["In our tests HSE06's electronic permittivity was 5% below the measured one in MnO, and 7 to 25% below PBEsol+U's in four oxides.", "By symmetry, the optical modes are 9Ag + 6Bg, seen in Raman spectra alone; and 7Au + 11Bu, seen in infrared spectra alone.", "Only a few kinds of bond are examined in naming a mode's motion, so it may also stretch others.", "The lines are at their harmonic, transverse frequencies, and a negative one is imaginary. Stability away from Γ wasn't calculated. Intensities are areas, averaged over directions and for a mole of the formula as it's written. A relative one has the largest as 100, and is null where symmetry forbids the line. Brackets give the direction of the field that is absorbed. Only the main shares of the kinetic energy are given.", "The remaining notes are on the crystal's structure and ground state.", "r²SCAN binds monovalent Cu in oxides too weakly against divalent Cu and the metal, by about 0.1 eV for each Cu atom in our test against measurement. So it makes Cu₂O unstable against CuO and Cu, though the real one is stable.", "r²SCAN+U can choose the wrong magnetic order, or give one to a crystal that really has none."], "caution": "Some of these results are doubtful; see the notes after them.", "structure": {"cell": {"a": 8.11, "b": 5.484, "c": 6.305, "beta": 92.02}, "sites": [["Cu", "2a", 0, 0, 0], ["Ni", "2c", 0, 0, 0.5], ["Cr", "4i", 0.3539, 0, 0.2566], ["O", "4i", 0.2321, 0, 0.0447], ["O", "4i", 0.2439, 0, 0.4636], ["O", "8j", 0.0282, 0.2486, 0.7424]], "relaxed_in": "r²SCAN+U (U = 2.4 eV on Ni and 1 eV on Cr)", "starting_structure": "a calculated one, made by putting other elements into a structure from the Materials Project or the Crystallography Open Database and relaxing it with the learned potential PET-OMat"}, "values": {"infrared_active_lines": 18, "strongest_line_cm-1": null, "as_calculated_for_the_unstable_structure": {"strongest_line_cm-1": 809, "its_intensity_km_per_mol": 3226, "total_intensity_km_per_mol": 8717, "highest_polar_longitudinal_frequency_cm-1": 1027, "lines": [{"frequency_cm-1": -93, "symmetry": "Bg", "relative_intensity": null, "raman_active": true, "kinetic_energy": "O 80%, Cr 20%", "motion": "stretches Cu–O"}, {"frequency_cm-1": 139, "symmetry": "Au (∥ b)", "relative_intensity": 2, "raman_active": false, "kinetic_energy": "Cu 72%, Ni 19%"}, {"frequency_cm-1": 153, "symmetry": "Ag", "relative_intensity": null, "raman_active": true, "kinetic_energy": "O 56%, Cr 44%", "motion": "shifts CrO₄ groups"}, {"frequency_cm-1": 157, "symmetry": "Bu (⊥ b)", "relative_intensity": 0, "raman_active": false, "kinetic_energy": "Cu 34%, O 34%, Ni 31%"}, {"frequency_cm-1": 171, "symmetry": "Bg", "relative_intensity": null, "raman_active": true, "kinetic_energy": "O 85%", "motion": "turns CrO₄ groups"}, {"frequency_cm-1": 191, "symmetry": "Bu (⊥ b)", "relative_intensity": 3, "raman_active": false, "kinetic_energy": "Cu 59%, Cr 18%, O 17%"}, {"frequency_cm-1": 196, "symmetry": "Au (∥ b)", "relative_intensity": 1, "raman_active": false, "kinetic_energy": "O 77%", "motion": "turns CrO₄ groups"}, {"frequency_cm-1": 202, "symmetry": "Ag", "relative_intensity": null, "raman_active": true, "kinetic_energy": "Cr 51%, O 49%", "motion": "shifts CrO₄ groups"}, {"frequency_cm-1": 227, "symmetry": "Bg", "relative_intensity": null, "raman_active": true, "kinetic_energy": "O 90%", "motion": "turns CrO₄ groups"}, {"frequency_cm-1": 230, "symmetry": "Bu (⊥ b)", "relative_intensity": 3, "raman_active": false, "kinetic_energy": "Ni 68%, Cu 16%"}, {"frequency_cm-1": 240, "symmetry": "Au (∥ b)", "relative_intensity": 3, "raman_active": false, "kinetic_energy": "O 82%, Ni 17%", "motion": "turns CrO₄ groups"}, {"frequency_cm-1": 253, "symmetry": "Au (∥ b)", "relative_intensity": 9, "raman_active": false, "kinetic_energy": "O 60%, Ni 31%"}, {"frequency_cm-1": 295, "symmetry": "Bu (⊥ b)", "relative_intensity": 3, "raman_active": false, "kinetic_energy": "Ni 36%, Cu 25%, O 20%"}, {"frequency_cm-1": 334, "symmetry": "Ag", "relative_intensity": null, "raman_active": true, "kinetic_energy": "O 91%", "motion": "turns CrO₄ groups"}, {"frequency_cm-1": 347, "symmetry": "Bu (⊥ b)", "relative_intensity": 6, "raman_active": false, "kinetic_energy": "O 72%, Ni 16%", "motion": "stretches Ni–O and Cu–O"}, {"frequency_cm-1": 361, "symmetry": "Bg", "relative_intensity": null, "raman_active": true, "kinetic_energy": "O 98%", "motion": "bends CrO₄ groups"}, {"frequency_cm-1": 379, "symmetry": "Au (∥ b)", "relative_intensity": 0, "raman_active": false, "kinetic_energy": "O 78%, Cr 22%", "motion": "bends CrO₄ groups"}, {"frequency_cm-1": 381, "symmetry": "Ag", "relative_intensity": null, "raman_active": true, "kinetic_energy": "O 87%", "motion": "bends CrO₄ groups"}, {"frequency_cm-1": 396, "symmetry": "Au (∥ b)", "relative_intensity": 0, "raman_active": false, "kinetic_energy": "O 97%", "motion": "bends CrO₄ groups"}, {"frequency_cm-1": 398, "symmetry": "Bu (⊥ b)", "relative_intensity": 0, "raman_active": false, "kinetic_energy": "O 78%, Cr 20%", "motion": "bends CrO₄ groups"}, {"frequency_cm-1": 400, "symmetry": "Bg", "relative_intensity": null, "raman_active": true, "kinetic_energy": "O 89%", "motion": "bends CrO₄ groups"}, {"frequency_cm-1": 406, "symmetry": "Ag", "relative_intensity": null, "raman_active": true, "kinetic_energy": "O 95%", "motion": "bends CrO₄ groups"}, {"frequency_cm-1": 426, "symmetry": "Bu (⊥ b)", "relative_intensity": 4, "raman_active": false, "kinetic_energy": "O 86%", "motion": "bends CrO₄ groups"}, {"frequency_cm-1": 429, "symmetry": "Ag", "relative_intensity": null, "raman_active": true, "kinetic_energy": "O 85%, Cr 15%", "motion": "bends CrO₄ groups"}, {"frequency_cm-1": 456, "symmetry": "Bu (⊥ b)", "relative_intensity": 2, "raman_active": false, "kinetic_energy": "O 74%, Cu 16%", "motion": "bends CrO₄ groups"}, {"frequency_cm-1": 736, "symmetry": "Bg", "relative_intensity": null, "raman_active": true, "kinetic_energy": "O 58%, Cr 42%", "motion": "stretches Cr–O antisymmetrically"}, {"frequency_cm-1": 809, "symmetry": "Au (∥ b)", "relative_intensity": 100, "raman_active": false, "kinetic_energy": "O 64%, Cr 36%", "motion": "stretches Cr–O antisymmetrically"}, {"frequency_cm-1": 838, "symmetry": "Bu (⊥ b)", "relative_intensity": 39, "raman_active": false, "kinetic_energy": "O 85%, Cr 15%", "motion": "stretches Cr–O"}, {"frequency_cm-1": 843, "symmetry": "Ag", "relative_intensity": null, "raman_active": true, "kinetic_energy": "O 84%, Cr 16%", "motion": "stretches Cr–O"}, {"frequency_cm-1": 901, "symmetry": "Bu (⊥ b)", "relative_intensity": 55, "raman_active": false, "kinetic_energy": "O 75%, Cr 25%", "motion": "stretches Cr–O antisymmetrically"}, {"frequency_cm-1": 931, "symmetry": "Ag", "relative_intensity": null, "raman_active": true, "kinetic_energy": "O 80%, Cr 20%", "motion": "stretches Cr–O"}, {"frequency_cm-1": 963, "symmetry": "Bu (⊥ b)", "relative_intensity": 38, "raman_active": false, "kinetic_energy": "O 78%, Cr 22%", "motion": "stretches Cr–O"}, {"frequency_cm-1": 976, "symmetry": "Ag", "relative_intensity": null, "raman_active": true, "kinetic_energy": "O 72%, Cr 28%", "motion": "stretches Cr–O antisymmetrically"}]}}, "ground_state": {"method": "r²SCAN+U", "program": "dft", "energy_above_hull_meV_per_atom": 2, "magnetic_order": "antiferromagnetic", "kind_of_order_is_decided_in_this_method": false}, "notes_on_the_results": {"notes": ["No line or strength counts as a value, since the structure is unstable.", "The Born charges, as means over directions and each element's atoms, are 2.33 for Cu, 2.40 for Ni, 3.79 for Cr and −1.54 for O. A line's dipole needn't follow from the mean Born charges, since their principal values run from −3.94 to −0.27 for O.", "An imaginary frequency means that in r²SCAN+U the crystal would distort along that vibration. Moving the atoms along the vibration at 93i cm⁻¹ would lower the space group to P-1.", "The remaining notes are on the crystal's structure and ground state.", "The magnetic order is undecided, since the lowest states are too close to rank with confidence.", "The gap depends on the order: in r²SCAN+U and on the same k-points, another state, with a net moment of 1.0 μB per formula unit, has a gap that is 0.10 eV narrower.", "The crystal has moments on Cu, which has no U, and in our tests on such compounds the gap in r²SCAN+U was typically a third of HSE06's."]}, "run_times": {"this_property": ["r²SCAN+U finite-difference Γ-point phonons with their ground state (24 atoms, 144 k-points, spin-polarised): 13 min on 16 vCPUs (AMD EPYC).", "r²SCAN+U single point with Berry-phase polarisation, 23 runs (24 atoms, 210 k-points, spin-polarised): 30 s to 3.3 min each on 16 vCPUs, summing to 47 min.", "HSE06 single point (24 atoms, 36 k-points, spin-polarised): 48 s on 16 vCPUs (AMD EPYC).", "HSE06 DFPT permittivity and Born charges with their ground state (24 atoms, 36 k-points, further k-points of its own for the field's response, spin-polarised): 6.9 min on 32 vCPUs (AMD EPYC).", "Together these used 20 vCPU-hours."]}}